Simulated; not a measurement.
{"title": "Selective deposition: binding and first reactions of SiMe₂(nBu)(NMe₂) [butyl(dimethylamino)dimethylsilane] on bare Ru(0001)", "notation": "A star marks what is bound to the surface. Me is methyl, nBu is butyl and NMe₂ is dimethylamido.", "series": [{"series": "Selective deposition: SiMe₂(nBu)(NMe₂) [butyl(dimethylamino)dimethylsilane] on each surface", "what_changes": "the surface"}, {"series": "Selective deposition: each inhibitor on bare Ru(0001)", "what_changes": "the inhibitor"}], "method": {"slab": "The slab was cut from the bulk crystal, with 4 atomic layers. The lowest 2 are held at the bulk's places. For this record DFT relaxed all but the 32 held atoms of the slab's 64 (Ru₆₄), in a periodic cell of 10.79 by 10.79 Å at 120° (1.01 nm²) that is 30 Å high.", "dft": "Plane-wave PAW DFT, with a cutoff of 510 eV (around which the plane waves fade out), a 3×3 mesh of k-points shifted from Γ by 0.5 and 0.5 of a step, Gaussian smearing of 0.2 eV and a dipole correction. Each gas is one molecule in a box, at the same cutoff. Structures were converged on r²SCAN+rVV10's own forces, to 0.03 eV/Å unless a doubt says otherwise, by our optimiser, in which a learned potential only chooses the next point. Each energy is then a single point with a search for lower electronic states, magnetic ones included. The values in optB88-vdW, rev-vdW-DF2 and RPBE are such single points on r²SCAN+rVV10's structures, and not those methods' own minima or saddles. RPBE has no dispersion term, so can put a state that dispersion binds, as it does a large adsorbed molecule, far too high.", "search_for_poses": "Poses of the whole molecule were proposed by the learned potential PET-MAD-S 1.6.0 and another learned potential, from 240 starts and by brief heating. DFT relaxed 6 of the lowest. The bound state is the lowest that stayed whole, of those and of the reactions' own starts, and a lower one may exist.", "search_for_reactions": "The sorts of reaction were chosen by rule, from the molecule's groups and the face's sites. Each was searched with the potential PET-MAD (PET-MAD-S 1.6, learned from r²SCAN without spin), with D3(BJ) added, from many docked starts at a few sites of each kind and from the lowest poses, by climbing from half-made bonds and by driving them. DFT followed the likeliest paths of the likeliest sorts, going by their tops and by how firmly their products are held. A product is its own path's, and a lower one may lie at another site. A saddle has a negative curvature in DFT, and was followed down on both sides. No barrier was searched for between the gas, the bound state and a path's own start. A lower path, or another reaction altogether, may exist.", "warnings": "The optimiser's points go through the program's interface for dynamics, which can warn of a trajectory's energy whenever the search jumps to an unrelated structure. A real change of electronic state at a given structure shows against its single point, and is then listed as a doubt.", "states": "All of these are r²SCAN+rVV10's, unless a key names another method. An atom's number is its place in the cell, and a bonded neighbour is any atom within about 1.3 times the sum of the covalent radii, which at a saddle can be a mere contact. Energies count from the surface before the step, with any arriving gas far away. An imaginary wavenumber is from DFT's curvature along a direction that the optimiser's model gave, so its size is a lower limit. Where a molecule has no bound empty level, its LUMO is a state of its box. A d band's centre is taken from 10 eV below the Fermi level to 5 eV above. The dipole is the whole cell's, and is positive where its positive end is on top. Lists of vibrations hold the other atoms still, and so can give a smaller imaginary one. Positions are those of the molecule and the atoms that hold it, with the vacuum along +z."}, "known_errors": ["This method's transition states missed our check against measurements: r²SCAN+rVV10 put 18 of 19, mostly of small molecules on silicon and metals, lower against the gas than experiments do, and was off by 0.38 eV on average (76% of their mean size, or 3.7 decades in a rate at 250 °C), and rev-vdW-DF2 by 0.30 eV (59%). A second check judged r²SCAN+rVV10's mean errors by pass marks that we fixed beforehand. Its measurements are mostly of small molecules, and its desorptions mostly of weakly bound ones, near 200 K. The 55 free-energy barriers to desorption from metals were 22% off, mostly too high, which passes, but is no better than guessing one value for all (rev-vdW-DF2 was 30% off, mostly too low, and misses). Without Au and Ag r²SCAN+rVV10's error is 32%, which would miss. The 31 on bare oxides and graphite were 18% off, which passes (rev-vdW-DF2 was 29% off, and misses). The 20 prefactors of desorption were 1.5 decades off, mostly too high, which only just passes, but is no better than guessing one value for all. The 16 free-energy barriers to a first reaction on metals were 26% off, mostly too low, which misses (rev-vdW-DF2 was 26% off, mostly too low, and misses). The 14 free-energy barriers to a layer's decomposition on metals were 51% off, mostly too high, which misses, and is no better than guessing one value for all (rev-vdW-DF2 was 50% off, and misses). The worst was four times too high, in a perfect layer that left its fragments no free site, and 3 more layers gave no value. The 10 chances that a precursor reacts at a collision were 4.2 decades off, too high in 8, which misses, and is no better than guessing one value for all (rev-vdW-DF2 was 4.0 decades off, too high in 8, and misses). About half of those references are our estimates from the dose that saturates a face, whereas the calculation is for its best site. The 12 chances that H₂ or CH₄ reacts at a collision with a metal were 1.6 decades off, too high in 12, which passes (rev-vdW-DF2 was 1.0 decades off, too high in 10, and passes). The 43 full layers' densities were 27% off, which misses. On metals the outcome was right for 42 of 43 molecules that react on heating, and 18 of 27 that leave whole, which misses. Another 5 of its slowest cases hadn't ended. No rate was checked for a precursor of Mo, Ru or Hf, on a native oxide, or for any precursor on a layer.", "In r²SCAN+rVV10, 39 bound states moved by 0.02 eV on average (1% of the binding), and by 0.2 eV at most. The tops of 34 fastest reactions moved by 0.11 eV (11% of the barrier): four were lower by 0.1 to 0.5 eV, and three were higher, the worst by 0.8 and 1.2 eV. Once a slower reaction's top fell by 0.5 eV, which made it the fastest. Both searches share their potentials and their rules for sites, so they can miss the same path.", "Outside the rates, energies are electronic ones, extrapolated to no smearing, with no zero-point, thermal or entropy terms and no spin–orbit coupling. They hold for this slab and coverage, and the slab's size wasn't varied for this case.", "The face is one ideal slab, without steps, defects or impurities other than any that its description names, and it carries one such molecule in each cell.", "These are calculated steps on ideal slabs, and no forecast of whether or where a film grows, even where the methods agree. A rule that we built on such steps called 22 of 50 published cases of selective deposition rightly (44%), where always saying “no selectivity” gets 25."], "doubts": ["Some of these results are doubtful; see the notes after them."], "binding": {"value": {"quantity": "adsorption energy, which is negative where it binds. With its sign turned it's the barrier to desorption, if none lies in the way of adsorption", "eV": {"r²SCAN+rVV10": -1.82, "optB88-vdW": -1.52, "rev-vdW-DF2": -1.41, "RPBE": 0.98}, "agreement": "The slab's 3 methods with dispersion agree on the sign, and span 0.41 eV, or 23% of r²SCAN+rVV10's value. RPBE, without dispersion, has the opposite sign to r²SCAN+rVV10."}, "relaxed_poses_above_the_lowest_in_r²SCAN+rVV10_eV": "0.00, 0.00, 0.00, 0.07, 0.26, 0.47. These are the relaxations' own energies, before any search for a lower magnetic state.", "held_by": "1 bond between its N and the face's Ru", "shortest_distances_Å": {"its N to the face's Ru": 2.33}, "its_most_stretched_bond": "Si–N, by 5%", "states": {"the surface alone": {"bonded_neighbours_Å": {"Ru49": "9 Ru at 2.57 to 2.70", "Ru53": "9 Ru at 2.57 to 2.70"}, "bader_charges_e": {"Ru49": -0.06, "Ru53": -0.06}, "work_function_eV": 5.15, "d_band_centres_from_the_fermi_level_eV": {"Ru49": -1.65, "Ru53": -1.65}, "dipole_e_Å": 0.02}, "the free molecule": {"bonded_neighbours_Å": {"Si65": "N88 1.73, C70 1.87, C77 1.88, C66 1.88", "H72": "C70 1.09", "N88": "C89 1.45, C87 1.45, Si65 1.73"}, "bader_charges_e": {"Si65": 3.01, "H72": 0.0, "N88": -1.51}, "homo_lumo_gap_eV": {"r²SCAN+rVV10": 4.76}}, "the bound molecule": {"bonded_neighbours_Å": {"Ru49": "N88 2.33, 9 Ru at 2.65 to 2.74", "Ru53": "9 Ru at 2.57 to 2.72", "Si65": "N88 1.82, C70 1.86, C77 1.87, C66 1.88", "H72": "C70 1.11", "N88": "C89 1.48, C87 1.48, Si65 1.82, Ru49 2.33"}, "bader_charges_e": {"Ru49": 0.09, "Ru53": -0.04, "Si65": 2.97, "H72": -0.01, "N88": -1.4, "sum over the atoms from the gas": -0.02}, "work_function_eV": 3.51, "dipole_e_Å": 0.92}}, "vibrations": {"method": "r²SCAN+rVV10, harmonic, with imaginary wavenumbers written as negative", "moving_atoms": "C8H21NSi", "zero_point_energy_less_the_reactants_eV": -0.04, "wavenumbers_per_cm": [3108, 3101, 3090, 3087, 3079, 3054, 3019, 3017, 3015, 3011, 2999, 2985, 2984, 2979, 2979, 2902, 2898, 2894, 2851, 2784, 2769, 1488, 1485, 1481, 1475, 1461, 1460, 1452, 1446, 1444, 1436, 1430, 1418, 1399, 1394, 1389, 1376, 1369, 1323, 1310, 1276, 1273, 1264, 1224, 1202, 1179, 1154, 1118, 1086, 1082, 1063, 1021, 1014, 993, 907, 894, 859, 832, 799, 767, 746, 742, 711, 687, 661, 628, 597, 454, 422, 382, 348, 335, 328, 295, 282, 269, 256, 241, 233, 216, 203, 180, 168, 158, 139, 120, 96, 90, 76, 65, 53, 42, 36]}, "positions_Å": "Ru49 1.34 0.78 12.42; Ru53 4.06 0.79 12.31; Si65 2.57 0.30 15.67; C66 2.23 0.62 17.49; H67 2.24 1.68 17.74; H68 1.30 0.19 17.86; H69 3.04 0.15 18.06; C70 4.07 1.31 15.26; H71 3.87 2.38 15.13; H72 4.66 0.97 14.39; H73 4.77 1.21 16.10; C74 6.06 -3.67 16.15; C75 4.59 -3.38 15.90; C76 4.32 -1.89 15.78; C77 2.86 -1.54 15.49; H78 6.43 -3.10 17.02; H79 6.66 -3.38 15.29; H80 6.24 -4.73 16.35; H81 3.97 -3.80 16.70; H82 4.26 -3.89 14.98; H83 4.96 -1.49 14.97; H84 4.67 -1.40 16.69; H85 2.58 -1.95 14.50; H86 2.20 -2.07 16.18; C87 -0.04 -0.04 15.11; N88 1.10 0.83 14.73; C89 0.76 2.21 15.14; H90 -0.20 -0.03 16.20; H91 0.14 -1.07 14.78; H92 -0.96 0.32 14.64; H93 0.49 2.25 16.21; H94 -0.13 2.55 14.58; H95 1.58 2.89 14.95"}, "reactions": [{"sort": "scission of one of its C–H bonds", "equation": "SiMe₂(nBu)(NMe₂) → C₈H₂₀NSi* + H*, by C–H scission", "reacting_bonds": {"where_the_path's_search_began": "at a C bonded to three H and one Si, over one Ru atom", "bonds_to_break": ["C70–H72"], "pairs_that_the_search_drew_together": ["H72–Ru53", "C70–Ru53"]}, "outcome": "One saddle was found on the path. The product has a lower form, which a learned potential found and DFT relaxed, and the way to it wasn't calculated. The reaction energy is that form's.", "doubts": ["Some of these results are doubtful; see the notes after them."], "values": [{"quantity": "barrier, from the bound molecule to the highest saddle", "eV": {"r²SCAN+rVV10": 0.28, "optB88-vdW": 0.45, "rev-vdW-DF2": 0.32, "RPBE": 0.59}, "agreement": "The slab's 3 methods with dispersion span 0.17 eV, or 61% of r²SCAN+rVV10's value."}, {"quantity": "energy of the highest saddle, from the reactants apart", "eV": {"r²SCAN+rVV10": -1.54, "optB88-vdW": -1.07, "rev-vdW-DF2": -1.09, "RPBE": 1.57}, "agreement": "The slab's 3 methods with dispersion agree on the sign, and span 0.47 eV, or 31% of r²SCAN+rVV10's value. RPBE, without dispersion, has the opposite sign to r²SCAN+rVV10."}, {"quantity": "reaction energy with all the products on the surface, from the reactants apart", "eV": {"r²SCAN+rVV10": -2.59, "optB88-vdW": -2.04, "rev-vdW-DF2": -2.1, "RPBE": 0.48}, "agreement": "The slab's 3 methods with dispersion agree on the sign, and span 0.55 eV, or 21% of r²SCAN+rVV10's value. RPBE, without dispersion, has the opposite sign to r²SCAN+rVV10."}], "states": [{"state": "the path's start", "is": "a minimum", "energy_eV": -1.82, "lengths_Å": {"C70–H72": 1.11, "H72–Ru53": 2.12, "C70–Ru53": 2.93}, "bonded_neighbours_Å": {"Ru53": "9 Ru at 2.58 to 2.73", "C70": "H71 1.09, H73 1.10, H72 1.11, Si65 1.86", "H72": "C70 1.11"}, "bader_charges_e": {"Ru53": -0.03, "C70": -0.8, "H72": -0.01, "sum over the atoms from the gas": -0.02}, "work_function_eV": 3.5, "dipole_e_Å": 0.93, "other_bonds_since_the_reactants": "Ru49–N88 formed"}, {"state": "the saddle", "is": "a saddle", "energy_eV": -1.54, "lengths_Å": {"C70–H72": 1.45, "H72–Ru53": 1.72, "C70–Ru53": 2.3}, "imaginary_wavenumber_per_cm": 876, "bonded_neighbours_Å": {"Ru53": "H72 1.72, C70 2.30, 9 Ru at 2.63 to 2.75", "C70": "H71 1.10, H73 1.10, Si65 1.85, Ru53 2.30", "H72": "Ru53 1.72"}, "bader_charges_e": {"Ru53": 0.06, "C70": -0.96, "H72": -0.03, "sum over the atoms from the gas": -0.2}, "work_function_eV": 3.53, "dipole_e_Å": 0.91, "other_bonds_since_the_reactants": "Ru49–N88 formed"}, {"state": "the path's end", "is": "a minimum", "energy_eV": -1.96, "lengths_Å": {"C70–H72": 2.21, "H72–Ru53": 1.92, "C70–Ru53": 2.17}, "bonded_neighbours_Å": {"Ru53": "H72 1.92, C70 2.17, 9 Ru at 2.63 to 2.80", "C70": "H73 1.10, H71 1.10, Si65 1.82, Ru53 2.17", "H72": "Ru57 1.77, Ru58 1.81, Ru53 1.92"}, "bader_charges_e": {"Ru53": 0.17, "C70": -1.03, "H72": -0.23, "sum over the atoms from the gas": -0.51}, "work_function_eV": 3.69, "dipole_e_Å": 0.82, "other_bonds_since_the_reactants": "Ru49–N88, Ru57–H72 and Ru58–H72 formed"}, {"state": "the settled product", "bonded_neighbours_Å": {"Ru53": "C70 2.18, 9 Ru at 2.57 to 2.76", "C70": "H73 1.12, H71 1.16, Si65 1.88, Ru53 2.18, Ru54 2.30, Ru58 2.45", "H72": "Ru57 1.89, Ru62 1.90, Ru61 1.90"}, "bader_charges_e": {"Ru53": 0.08, "C70": -1.09, "H72": -0.29}, "work_function_eV": 3.67, "dipole_e_Å": 0.83}], "vibrations_at_its_top": {"method": "r²SCAN+rVV10, harmonic, with imaginary wavenumbers written as negative", "moving_atoms": "C8H21NSi", "zero_point_energy_less_the_reactants_eV": -0.18, "wavenumbers_per_cm": [3102, 3100, 3089, 3061, 3053, 3038, 3017, 3014, 3012, 2999, 2995, 2992, 2988, 2983, 2975, 2928, 2892, 2882, 2828, 2694, 1598, 1487, 1485, 1479, 1472, 1461, 1457, 1450, 1445, 1436, 1433, 1425, 1407, 1401, 1390, 1375, 1365, 1320, 1303, 1272, 1266, 1229, 1198, 1176, 1161, 1121, 1092, 1083, 1063, 1058, 1032, 1023, 1012, 990, 912, 894, 856, 811, 777, 751, 724, 706, 689, 666, 628, 606, 494, 464, 423, 383, 357, 336, 333, 323, 296, 276, 265, 247, 234, 228, 193, 190, 176, 159, 152, 127, 114, 84, 75, 71, 52, 39, -877]}, "positions_Å": {"the saddle": "Ru49 1.32 0.78 12.39; Ru53 4.04 0.80 12.39; Si65 2.80 0.28 15.34; C66 2.75 0.71 17.17; H67 2.82 1.79 17.34; H68 1.86 0.35 17.69; H69 3.62 0.26 17.67; C70 4.23 1.22 14.64; H71 4.14 2.28 14.89; H72 5.17 1.37 13.55; H73 5.10 0.85 15.22; C74 6.13 -3.77 16.12; C75 4.67 -3.45 15.84; C76 4.46 -1.96 15.59; C77 3.01 -1.58 15.29; H78 6.52 -3.14 16.93; H79 6.74 -3.57 15.23; H80 6.27 -4.81 16.40; H81 4.04 -3.77 16.67; H82 4.32 -4.01 14.96; H83 5.10 -1.65 14.74; H84 4.84 -1.40 16.46; H85 2.69 -2.11 14.37; H86 2.34 -2.01 16.05; C87 0.13 -0.08 15.14; N88 1.21 0.81 14.65; C89 0.91 2.17 15.13; H90 0.09 -0.10 16.24; H91 0.27 -1.10 14.77; H92 -0.84 0.29 14.77; H93 0.73 2.18 16.21; H94 -0.01 2.54 14.64; H95 1.72 2.86 14.89", "the settled product": "Ru49 1.34 0.76 12.40; Ru53 4.04 0.84 12.32; Ru54 2.71 3.14 12.30; Ru57 6.76 0.76 12.33; Ru58 5.38 3.11 12.31; Ru61 -1.37 0.78 12.31; Ru62 8.10 3.14 12.33; Si65 3.13 1.04 15.28; C66 3.05 1.96 16.91; H67 2.63 2.96 16.82; H68 2.48 1.41 17.67; H69 4.07 2.07 17.29; C70 3.90 2.20 14.02; H71 3.13 3.06 14.17; H72 8.08 1.58 13.40; H73 4.83 2.65 14.45; C74 7.81 -1.41 16.08; C75 6.31 -1.64 16.00; C76 5.53 -0.34 15.80; C77 4.03 -0.57 15.63; H78 8.07 -0.76 16.92; H79 8.17 -0.93 15.16; H80 8.36 -2.35 16.19; H81 5.94 -2.16 16.89; H82 6.09 -2.30 15.15; H83 5.93 0.16 14.91; H84 5.73 0.33 16.65; H85 3.87 -1.30 14.83; H86 3.61 -1.01 16.54; C87 0.90 -0.52 15.26; N88 1.41 0.76 14.72; C89 0.50 1.82 15.21; H90 0.88 -0.50 16.36; H91 1.52 -1.36 14.93; H92 -0.12 -0.69 14.90; H93 0.47 1.83 16.31; H94 -0.51 1.63 14.84; H95 0.82 2.80 14.85"}, "notes_on_the_results": {"doubts": ["In the saddle the molecule comes within 2.4 Å of its periodic image, so the values are those of a crowded layer."]}}, {"sort": "scission of its Si–NMe₂ bond", "equation": "SiMe₂(nBu)(NMe₂) → SiMe₂(nBu)* + NMe₂*", "reacting_bonds": {"where_the_path's_search_began": "over one Ru atom", "bonds_to_break": ["Si65–N88"], "pairs_that_the_search_drew_together": ["Si65–Ru55", "N88–Ru55"]}, "outcome": "One saddle was found on the path. The product has a lower form, which a learned potential found and DFT relaxed, and the way to it wasn't calculated. The reaction energy is that form's.", "doubts": ["Some of these results are doubtful; see the notes after them."], "values": [{"quantity": "barrier, from the bound molecule to the highest saddle", "eV": {"r²SCAN+rVV10": 1.07, "optB88-vdW": 1.18, "rev-vdW-DF2": 1.05, "RPBE": 1.38}, "agreement": "The slab's 3 methods with dispersion span 0.13 eV, or 12% of r²SCAN+rVV10's value."}, {"quantity": "energy of the highest saddle, from the reactants apart", "eV": {"r²SCAN+rVV10": -0.75, "optB88-vdW": -0.34, "rev-vdW-DF2": -0.36, "RPBE": 2.36}, "agreement": "The slab's 3 methods with dispersion agree on the sign, and span 0.41 eV, or 55% of r²SCAN+rVV10's value. RPBE, without dispersion, has the opposite sign to r²SCAN+rVV10."}, {"quantity": "reaction energy with all the products on the surface, from the reactants apart", "eV": {"r²SCAN+rVV10": -2.39, "optB88-vdW": -1.97, "rev-vdW-DF2": -1.93, "RPBE": 0.66}, "agreement": "The slab's 3 methods with dispersion agree on the sign, and span 0.46 eV, or 19% of r²SCAN+rVV10's value. RPBE, without dispersion, has the opposite sign to r²SCAN+rVV10."}], "states": [{"state": "the saddle", "is": "a saddle", "energy_eV": -0.75, "lengths_Å": {"Si65–N88": 1.96, "Si65–Ru55": 3.36, "N88–Ru55": 2.19}, "imaginary_wavenumber_per_cm": 92, "bonded_neighbours_Å": {"Ru55": "N88 2.19, 9 Ru at 2.60 to 2.76", "Si65": "C70 1.89, C66 1.92, C77 1.99, N88 1.96, Ru50 2.93", "N88": "C87 1.47, C89 1.48, Si65 1.96, Ru55 2.19"}, "bader_charges_e": {"Ru55": 0.16, "Si65": 2.58, "N88": -1.3, "sum over the atoms from the gas": -0.16}, "work_function_eV": 3.72, "dipole_e_Å": 0.8, "other_bonds_since_the_reactants": "Ru50–Si65 and Ru61–H83 formed"}, {"state": "the settled product", "bonded_neighbours_Å": {"Ru55": "N88 2.13, 9 Ru at 2.59 to 2.74", "Si65": "C70 1.90, C66 1.90, C77 1.90, Ru49 2.43", "N88": "C87 1.46, C89 1.46, Ru55 2.13, Ru60 2.14"}, "bader_charges_e": {"Ru55": 0.14, "Si65": 2.28, "N88": -1.05}, "work_function_eV": 3.84, "dipole_e_Å": 0.73}], "notes_on_the_results": {"doubts": ["Another proposed path, which might be lower, came to nothing in DFT. It reacted in another way first.", "In the saddle the molecule comes within 2.6 Å of its periodic image, so the values are those of a crowded layer."]}}], "rates": {"about": "Rates are by transition-state theory, from each named method's energies on r²SCAN+rVV10's structures, with a value for each temperature. The spread is the range of the methods' logarithms. rev-vdW-DF2 and optB88-vdW are close kin, so their agreement shows little. Gases are ideal, with their translation, rigid rotation, symmetry number and spin. Calculated vibrations are r²SCAN+rVV10's harmonic ones, of the whole molecule and of the surface's light atoms that it engages. A small imaginary one counts as real, and any under 50 cm⁻¹ is raised to that. Estimated vibrations come from a rule of ours, which turns a gas's rigid motions into soft vibrations and is fitted to calculated ones, so their prefactors are only typical ones. On 919 calculated states, most of them outside that fit, it misses the free energy's thermal part by 12% on average (about 13-fold in a rate at 280 °C), and by far more with bulky ligands, so it's shifted to match a like calculated state where there is one. Every site is taken to cover 0.2 nm², to match the calculated one, to ignore its neighbours and to trap each molecule that strikes it while it's empty. Desorption follows from that by detailed balance. “At once” marks a constant over kT/h, about 10¹³ s⁻¹, where this theory fails and no spread is given. A reaction's rate is how fast an unreacted site is converted for good, if that were its only reaction. A product can fall back until its by-product leaves, or until a further step uses it up, which is assumed to take a second. Only the time that a site spends unreacted is counted, so a rate can exceed that step's. An H atom that splits off an arriving molecule on a metal is assumed not to return. The rate includes the wait for a molecule, so it can't exceed the collisions, and methods that all reach that limit may still differ on the barrier. Tunnelling, other conformers and a weakly bound molecule's free gliding are left out, so the spread isn't the whole error. These are single steps on an ideal face, and not rates of growth.", "celsius": [150, 250, 350, 450], "gas_pressure_Pa": 10, "log10_collisions_with_a_site_per_second": [4.3, 4.3, 4.2, 4.2], "the_whole_molecule": {"vibrations": "calculated", "entropy_of_adsorption_J_per_mol_K_at_250_C_and_1_bar": -233, "desorption": {"log10_prefactor_per_second_at_250_C": 20.2, "arrhenius_activation_energy_eV_at_250_C": {"r²SCAN+rVV10": 1.82, "rev-vdW-DF2": 1.4, "optB88-vdW": 1.52}, "log10_rate_constant_per_second": {"r²SCAN+rVV10": [-1.5, 2.7, 5.5, 7.5], "rev-vdW-DF2": [3.5, 6.7, 8.9, 10.4], "optB88-vdW": [2.1, 5.6, 7.9, 9.6], "spread": [5.0, 4.0, 3.4, 2.9]}}, "log10_share_of_sites_taken_if_it_did_not_react": {"r²SCAN+rVV10": [0.0, 0.0, -1.3, -3.3], "rev-vdW-DF2": [-0.1, -2.5, -4.6, -6.2], "optB88-vdW": [0.0, -1.3, -3.7, -5.4], "spread": [0.1, 2.5, 3.3, 2.9]}}, "reactions": [{"equation": "SiMe₂(nBu)(NMe₂) → C₈H₂₀NSi* + H*, by C–H scission", "note": "By r²SCAN+rVV10 at 450 °C its H could return within a second, so its rate holds only if that H is carried off.", "vibrations": "calculated", "over_its_transition_state_from_the_bound_molecule": {"log10_prefactor_per_second_at_250_C": 12.2, "arrhenius_activation_energy_eV_at_250_C": {"r²SCAN+rVV10": 0.16, "rev-vdW-DF2": 0.2, "optB88-vdW": 0.33}, "log10_rate_constant_per_second": {"r²SCAN+rVV10": [10.3, 10.6, 10.9, 11.1], "rev-vdW-DF2": [9.8, 10.3, 10.6, 10.8], "optB88-vdW": [8.3, 9.0, 9.5, 9.9], "spread": [2.0, 1.6, 1.4, 1.2]}}, "log10_reverse_rate_constant_per_second": {"r²SCAN+rVV10": [0.4, 2.8, 4.5, 5.7], "rev-vdW-DF2": [0.8, 3.2, 4.8, 5.9], "optB88-vdW": [1.3, 3.6, 5.1, 6.2], "spread": [0.9, 0.8, 0.6, 0.5]}, "log10_chance_that_a_colliding_molecule_reacts_before_it_leaves": {"r²SCAN+rVV10": [0.0, 0.0, 0.0, 0.0], "rev-vdW-DF2": [0.0, 0.0, 0.0, -0.1], "optB88-vdW": [0.0, 0.0, 0.0, -0.2], "spread": [0.0, 0.0, 0.0, 0.2]}, "log10_rate_per_site_per_second_if_it_were_the_only_reaction": {"r²SCAN+rVV10": [4.3, 4.3, 4.2, 4.2], "rev-vdW-DF2": [4.3, 4.3, 4.2, 4.1], "optB88-vdW": [4.3, 4.3, 4.2, 4.0], "spread": [0.0, 0.0, 0.0, 0.2]}}, {"equation": "SiMe₂(nBu)(NMe₂) → SiMe₂(nBu)* + NMe₂*", "note": "By r²SCAN+rVV10 at 450 °C its product mostly falls back, so its rate rests on the assumed further step, and would be higher if that is quicker, as when its parts move apart on the metal or one of them desorbs.", "vibrations": "calculated and estimated", "over_its_transition_state_from_the_bound_molecule": {"log10_prefactor_per_second_at_250_C": 12.2, "log10_rate_constant_per_second": {"r²SCAN+rVV10": [0.2, 2.5, 4.0, 5.2], "rev-vdW-DF2": [0.5, 2.7, 4.2, 5.3], "optB88-vdW": [-1.1, 1.4, 3.2, 4.4], "spread": [1.6, 1.3, 1.0, 0.9]}}, "log10_rate_per_site_per_second_if_it_were_the_only_reaction": {"r²SCAN+rVV10": [0.2, 2.4, 2.6, 0.4], "rev-vdW-DF2": [0.4, 0.3, -0.8, -2.9], "optB88-vdW": [-1.1, 0.1, -0.7, -2.6], "spread": [1.5, 2.3, 3.4, 3.3]}}]}, "notes_on_the_results": {"doubts": ["The bound molecule comes within 2.3 Å of its periodic image, so its energy includes that contact."]}, "run_times": ["placing of the adsorbate's starts, by geometry alone: 6 s on 4 vCPUs (Intel Xeon).", "relaxations with a learned potential, and not DFT, 2 runs (95 atoms): 2 to 41 s each on one shared H100.", "anneals by molecular dynamics, and relaxations with a learned potential, and not DFT, 3 runs (95 atoms): 13 to 60 s each on one shared H100.", "search for poses with the learned potential PET-MAD-S 1.6.0 and D3 (95 atoms): 996 s on 16 vCPUs (AMD EPYC).", "r²SCAN+rVV10 relaxation, with the learned potential PET-MAD choosing the steps, 9 runs (64 to 95 atoms): 97 to 649 s each on 16 vCPUs (AMD EPYC).", "r²SCAN+rVV10 single point, with a search for lower electronic states, 10 runs (64 to 95 atoms): 640 to 3,064 s each on 16 vCPUs (AMD EPYC, Intel Xeon).", "r²SCAN+rVV10 relaxation of a molecule in the DFT code, with the learned potential PET-MAD choosing the steps (31 atoms): 83 s on 16 vCPUs (Intel Xeon).", "r²SCAN+rVV10 single point of a molecule in the DFT code, with a search for lower electronic states (31 atoms): 40 s on 16 vCPUs (AMD EPYC).", "search for the step's paths with the learned potential PET-MAD and D3(BJ), 2 runs (95 atoms): 1,282 to 3,191 s each on 16 vCPUs (Intel Xeon).", "r²SCAN+rVV10 search for saddles and their ends in the DFT code, with the learned potential PET-MAD choosing the steps, 2 runs (95 atoms): 5,336 to 22,245 s each on 32 vCPUs (Intel Xeon).", "rev-vdW-DF2 single point, with a search for lower electronic states, 4 runs (64 to 95 atoms): 241 to 1,177 s each on 16 vCPUs (AMD EPYC, Intel Xeon).", "optB88-vdW single point, with a search for lower electronic states, 4 runs (64 to 95 atoms): 293 to 1,491 s each on 16 vCPUs (AMD EPYC, Intel Xeon).", "RPBE single point, with a search for lower electronic states, 4 runs (64 to 95 atoms): 235 to 1,512 s each on 16 vCPUs (AMD EPYC, Intel Xeon).", "rev-vdW-DF2 single point of a molecule in the DFT code, with a search for lower electronic states (31 atoms): 26 s on 16 vCPUs (AMD EPYC).", "optB88-vdW single point of a molecule in the DFT code, with a search for lower electronic states (31 atoms): 25 s on 16 vCPUs (AMD EPYC).", "RPBE single point of a molecule in the DFT code, with a search for lower electronic states (31 atoms): 29 s on 16 vCPUs (Intel Xeon).", "rev-vdW-DF2 single points on 3 structures in the DFT code, with a search for lower electronic states, 2 runs (95 atoms): 874 to 964 s each on 16 vCPUs (AMD EPYC).", "optB88-vdW single points on 3 structures in the DFT code, with a search for lower electronic states, 2 runs (95 atoms): 894 to 951 s each on 16 vCPUs (AMD EPYC).", "RPBE single points on 3 structures in the DFT code, with a search for lower electronic states, 2 runs (95 atoms): 882 to 928 s each on 16 vCPUs (AMD EPYC).", "r²SCAN+rVV10 force constants by finite differences in the DFT code, 22 runs (31 to 95 atoms): 1,283 to 5,884 s each on 16 vCPUs (AMD EPYC, Intel Xeon)."]}